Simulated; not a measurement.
{"formula": "YAlTe2", "space_group": "Pm", "property": "lattice thermal conductivity", "of": {"temperature_K": 600}, "method": {"name": "the phonons' Boltzmann equation with three-phonon, four-phonon and isotope scattering but none by electrons, and wave-like tunnelling between branches, on forces from r²SCAN+rVV10", "program": "The DFT code, phono3py 4.13 and FourPhonon 1.3, with our own scripts for the force constants", "known_error": "In our test of r²SCAN near 300 K on 7 crystals with such strongly damped phonons, it was typically a factor of 1.4 from the measured value, and mostly too low. None of those was a metal or a magnet, or held hydrogen."}, "notes": ["The crystal is taken as perfectly ordered, and any mixing of its elements on one kind of site, as in a solid solution, would usually lower the conductivity, and greatly if their masses differ widely.", "The conductivity is a mean over directions, for the perfect lattice as it is at 0 K, whether or not that survives to this temperature.", "The force constants were fitted to the forces in 250 randomly displaced supercells, without the long-range forces of Born charges, for which the crystal's gap in r²SCAN+rVV10 is too narrow.", "The strongest bonds set the cubic forces' share, which says little of a loosely held atom.", "The carriers' medians are weighted by the heat that each mode carries, and that of the free path needn't be the product of the other two. These medians follow whichever modes still carry the heat, so more scattering can raise them.", "Branches are counted from the lowest at each wavevector.", "The phonons' mesh has 3,757 wavevectors, and a listed mode's share of the heat is that of all its equivalent wavevectors together. The modes nearest Γ also stand for the longer waves that the mesh misses, so their shares, and those of the lowest frequencies, depend on the mesh.", "Tunnelling between branches is in the conductivity, and is left out of the shares of the heat and of the medians.", "As calculated, the crystal has no gap, or one of under 0.1 eV. Heat that electrons carry, which is most of a good metal's, is left out, and so is their scattering of phonons.", "An element's sites are numbered in the order in which the structure lists them.", "The heat capacity and the diffusivity too are the vibrations' alone.", "Wavevectors q are in the reciprocal axes of the conventional cell.", "The values leave out spin–orbit coupling."], "caution": "Some of these results are doubtful; see the notes after them.", "values": {"conductivity_W_per_m_K": 1.9, "conductivity_by_axis_W_per_m_K": {"a": 2.1, "b": 2.2, "c": 1.5}, "principal_conductivities_W_per_m_K": [1.4, 2.1, 2.2], "isotopically_pure_conductivity_W_per_m_K": 1.9, "conductivity_in_100_nm_grains_W_per_m_K": 1.6, "conductivity_by_axis_within_one_100_nm_grain_W_per_m_K": {"a": 1.9, "b": 1.8, "c": 1.2}, "frequency_below_which_heat_is_carried_in_100_nm_grains_cm-1": {"50%": 63, "90%": 117}, "percent_of_heat_by_the_lowest_three_branches_in_100_nm_grains": 76, "lattice_thermal_diffusivity_mm2_per_s": 1.2, "isochoric_heat_capacity_MJ_per_m3_K": 1.55, "heat_carriers": {"median_free_path_nm": 10, "median_speed_km_per_s": 2.3, "median_lifetime_ps": 4.5, "percent_of_heat_capacity_that_carries_half_the_heat": 2.7}, "frequency_below_which_heat_is_carried_cm-1": {"50%": 58, "90%": 114}, "percent_of_heat_by_frequency_cm-1": {"0 to 20": 11, "20 to 40": 19, "40 to 60": 24, "60 to 80": 20, "80 to 100": 11, "100 to 120": 8, "120 to 140": 2, "140 to 160": 1, "over 160": 4}, "percent_of_heat_by_branch": {"1": 30, "2": 24, "3": 25, "4": 4, "5": 5, "6": 5, "7 to 12": 7}, "modes_that_carry_the_most_heat": [{"branch": 3, "at": "q = (0, 1/17, 0)", "equivalent_wavevectors": 2, "frequency_cm-1": 19, "speed_km_per_s": 4.0, "lifetime_ps": 54, "percent_of_heat": 1.9}, {"branch": 3, "at": "q = (0, 1/17, 1/13)", "equivalent_wavevectors": 4, "frequency_cm-1": 27, "speed_km_per_s": 4.1, "lifetime_ps": 22, "percent_of_heat": 1.4}, {"branch": 1, "at": "q = (0, 1/17, 0)", "equivalent_wavevectors": 2, "frequency_cm-1": 12, "speed_km_per_s": 2.6, "lifetime_ps": 70, "percent_of_heat": 1.0}, {"branch": 3, "at": "q = (0, 0, 1/13)", "equivalent_wavevectors": 2, "frequency_cm-1": 18, "speed_km_per_s": 4.1, "lifetime_ps": 29, "percent_of_heat": 1.0}, {"branch": 1, "at": "q = (0, 0, 1/13)", "equivalent_wavevectors": 2, "frequency_cm-1": 12, "speed_km_per_s": 2.6, "lifetime_ps": 69, "percent_of_heat": 0.9}, {"branch": 2, "at": "q = (0, 0, 1/13)", "equivalent_wavevectors": 2, "frequency_cm-1": 12, "speed_km_per_s": 2.7, "lifetime_ps": 59, "percent_of_heat": 0.8}, {"branch": 3, "at": "q = (1/17, 1/17, −1/13)", "equivalent_wavevectors": 4, "frequency_cm-1": 32, "speed_km_per_s": 4.4, "lifetime_ps": 11, "percent_of_heat": 0.8}, {"branch": 1, "at": "q = (1/17, 0, 0)", "equivalent_wavevectors": 2, "frequency_cm-1": 12, "speed_km_per_s": 2.7, "lifetime_ps": 43, "percent_of_heat": 0.7}], "heat_capacity_weighted_anharmonic_linewidth_percent_of_frequency": 4.2, "cubic_forces_at_classical_thermal_displacements_percent_of_harmonic": 25, "four_phonon_percent_of_heat_carrying_phonons_scattering": 14, "tunnelling_percent_of_conductivity": 5}, "structure": {"cell": {"a": 4.261, "b": 4.252, "c": 6.21, "beta": 109.81}, "sites": [["Y", "1a", 0, 0, 0], ["Al", "1b", 0.2663, 0.5, 0.384], ["Te", "1a", 0.715, 0, 0.4076], ["Te", "1b", 0.4199, 0.5, 0.8376]], "relaxed_in": "r²SCAN+rVV10", "starting_structure": "a calculated one from the Alexandria database"}, "ground_state": {"method": "r²SCAN+rVV10", "program": "dft", "energy_above_hull_meV_per_atom": 85, "magnetic_order": "none"}, "notes_on_the_results": {"notes": ["The direction of the lowest principal value lies 4° from the normal to a and b.", "The conductivity would be 19% higher without four-phonon scattering, and 1% lower in the relaxation-time approximation.", "Our own correction for the longest sound waves, which phono3py's mesh samples poorly, gives 6% of the conductivity.", "The grains' walls are taken to scatter every phonon. The conductivity in grains includes 0.10 W/(m K) of tunnelling, which was calculated again with the walls' scattering added to the modes' widths. The values by axis within one grain include tunnelling.", "Tunnelling isn't calculated again for the mean values without four-phonon scattering and with one isotope of each element, but is held at 0.10 W/(m K).", "By the fitted force constants, the lowest optical mode at Γ is 78 cm⁻¹, moving the atoms mostly along b, with 80% of its kinetic energy on Te (58% on Te1 and 22% on Te2) and 18% on Y; and the lowest mode of the waves that double the cell, at q = (0, 0, 1/2), is 58 cm⁻¹, moving the atoms mostly along b, with 59% of its kinetic energy on Te (34% on Te2 and 24% on Te1) and 34% on Y. A mode can be low because its atoms are heavy, so these shares needn't show which atom is held most loosely.", "At 600 K its phonons are strongly damped. Heat then also shifts their frequencies, which is left out, and can change the value by a third or more.", "A separate calculation of its harmonic spectrum, by frozen waves, found no imaginary mode at its own wavevectors.", "The remaining notes are on the crystal's structure and ground state.", "In r²SCAN+rVV10, a gap as narrow as this crystal's is often half the real one, or less."]}, "run_times": {"this_property": ["Drawing of randomly displaced supercells: 1 s on 4 vCPUs (AMD EPYC).", "r²SCAN+rVV10 single point, 254 runs: from 6 s (16 atoms, 36 k-points) to 37 s (32 atoms, 4×4×4 k-mesh) on 16 vCPUs, summing to 57 min.", "phono3py and FourPhonon, phonon Boltzmann transport with three-phonon scattering and randomly sampled four-phonon processes, after a fit of force constants to given forces (4 atoms, 3,757 three-phonon q-points): 6.6 min on 16 vCPUs (AMD EPYC).", "Together these used 17 vCPU-hours."]}}